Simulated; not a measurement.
{"material": "amorphous Ge₂₃Si₁₁Se₄₀S₂₆", "family": "infrared chalcogenide glasses", "design": {"base": "Se", "second": "S", "second_percent": 26, "third": "Si", "third_percent": 11, "fourth": "Ge", "fourth_percent": 23}, "nominal_atomic_percent": {"Ge": 23.0, "S": 26.0, "Se": 40.0, "Si": 11.0}, "method": "One cell of this glass, which learned potentials quenched from the melt and DFT then relaxed. One cell's values scatter about the glass's. The melts were cooled under a load, which was chosen to bring six trial glasses near their measured densities. So fast a quench leaves more disorder than a real glass has, and the composition may really crystallise or unmix. VASP then calculated the cells in r²SCAN+rVV10 at one k-point, without spin. A cell counts as relaxed if no force is over 0.15 eV/Å. A learned potential proposes how the ions follow a strain or a field, and directions in which it slides are pinned. That can leave one cell's modulus a fifth too high. The moduli are Voigt's averages, an upper bound. Neighbours are counted within 0.4 Å of the sum of their covalent radii but not across four-membered rings, and their means are over the atoms. The mean bond length averages each kind of bond's median. The formation energy is from the elements' crystals and molecules, whose runs had their own cutoff and k-meshes, with no correction. The electrons' responses are plain r²SCAN's. The spectrum is of independent electrons on a finer mesh, with the empty bands raised by HSE06's shift. Tauc's line is fitted where α is 100,000 to 400,000 per cm. The index is at 1550 nm, from that spectrum alone. The index leaves out the defects' absorption, below the Tauc gap or under 0.25 eV in r²SCAN. A nearly gapless cell's index can be a fifth from the others'.", "check_against_measurements": {"summary": "Against measurements on chalcogenide films and glasses, this method's mean error, and its root-mean-square error in a change, were: density 3% low and 4% (32 cases, and 1 with no value); Young's modulus 14% low and 20% (32 cases); index 7% high and 11% (18 cases); dielectric constant κ 4% high and 24% (8 cases, and 2 with no value); Tauc gap 22% low and 29% (27 cases). Over amorphous materials of all sorts, they were 1% high and 2% for 50 bond lengths, and 1% high and 13% for 53 coordination numbers. Between like materials the Tauc gap did no better than predicting no change. There were too few cases to judge dielectric constant κ. No formation energy or thermal conductivity was compared.", "properties": {"density": {"bar": "met", "least_change_taken_as_resolved": "10%"}, "Young's modulus": {"bar": "missed, with an error in a change of 20%, against a bar of 13% and 44% for predicting no change", "least_change_taken_as_resolved": "22%"}, "refractive index": {"bar": "missed, with an error in a change of 11%, against a bar of 3.5% and 22% for predicting no change", "least_change_taken_as_resolved": "13%"}, "mean bond length": {"bar": "missed, with an error in a change of 2.7% among films, against a bar of 2% and 22% for predicting no change", "least_change_taken_as_resolved": "4%"}, "mean coordination number": {"bar": "missed, with an error in a change of 13% (15% among films), against a bar of 10% and 69% for predicting no change", "least_change_taken_as_resolved": "17%"}}, "failed": {"Tauc gap, between like materials": "an error in a change of 29%, against a bar of 9% and 24% for predicting no change"}}, "atoms_in_the_cell": {"Ge": 23, "S": 26, "Se": 40, "Si": 11}, "density_g_per_cm3": 3.598, "youngs_modulus_gpa": 17.202, "mean_coordination": 2.68, "mean_bond_length_angstrom": 2.293, "formation_energy_ev_per_atom": -0.321, "static_dielectric_constant": 7.87, "refractive_index": 2.355, "tauc_gap_ev": 1.484, "bulk_modulus_gpa": 14.43, "shear_modulus_gpa": 6.61, "electronic_dielectric_constant": 5.554, "hse06_gap_between_levels_at_gamma_ev": 1.265, "failures": [], "structure_from_the_learned_potential": {"cubic_cell_side_angstrom": 13.967, "positions_angstrom": {"Ge": [[13.481, 5.624, 8.589], [2.635, 2.7, 3.256], [12.508, 12.728, 7.937], [1.155, 9.431, 13.605], [3.781, 1.718, 12.451], [12.668, 4.894, 5.235], [8.9, 9.999, 1.875], [1.589, 7.132, 6.286], [5.907, 13.445, 4.325], [6.688, 10.679, 13.025], [5.711, 13.582, 10.497], [3.94, 11.476, 6.436], [11.359, 13.557, 2.356], [5.569, 2.878, 3.571], [11.837, 12.539, 12.647], [2.175, 12.551, 8.742], [4.6, 7.984, 6.249], [11.986, 9.536, 6.206], [7.324, 4.308, 12.772], [7.879, 8.334, 8.828], [6.451, 5.236, 9.549], [3.82, 4.218, 13.018], [7.049, 5.23, 6.533]], "S": [[11.08, 0.438, 8.416], [2.355, 5.128, 0.516], [7.656, 12.563, 5.471], [0.455, 2.862, 11.799], [11.42, 5.694, 3.547], [6.506, 3.493, 10.898], [5.651, 1.461, 5.31], [9.123, 11.476, 8.216], [9.987, 12.343, 11.158], [1.277, 11.555, 0.316], [5.683, 0.65, 12.696], [6.283, 6.858, 5.222], [6.991, 13.494, 2.366], [0.636, 3.068, 2.327], [11.007, 3.109, 10.966], [12.948, 8.887, 4.194], [12.446, 10.871, 9.249], [12.06, 4.465, 13.744], [4.472, 7.565, 1.992], [1.899, 1.295, 4.843], [6.817, 8.494, 13.554], [0.84, 5.475, 4.961], [10.127, 11.597, 3.153], [3.151, 1.752, 10.256], [5.664, 5.017, 0.063], [13.535, 13.321, 11.501]], "Se": [[10.319, 8.111, 1.664], [8.688, 2.637, 13.754], [3.895, 4.471, 4.154], [9.855, 8.64, 10.451], [11.061, 0.304, 0.123], [7.807, 0.833, 9.482], [1.887, 10.691, 7.288], [11.779, 10.32, 13.472], [7.635, 3.966, 3.106], [1.108, 3.853, 8.246], [4.841, 11.149, 0.484], [12.436, 2.511, 5.22], [12.282, 11.958, 5.759], [5.448, 4.031, 7.76], [3.361, 6.717, 7.79], [2.773, 11.874, 11.006], [0.46, 0.139, 8.32], [3.027, 8.376, 12.624], [6.576, 11.163, 10.787], [13.93, 7.88, 7.835], [3.169, 5.281, 10.966], [9.008, 5.91, 12.414], [0.947, 8.099, 1.563], [13.047, 6.168, 10.822], [4.021, 12.039, 4.119], [13.618, 13.514, 3.016], [11.554, 5.138, 7.31], [2.09, 0.652, 13.764], [10.023, 0.925, 3.751], [5.996, 7.392, 10.285], [9.791, 8.561, 5.462], [4.179, 13.419, 7.764], [8.526, 5.783, 8.38], [8.695, 11.504, 0.077], [4.338, 1.699, 1.909], [5.678, 9.951, 6.988], [2.775, 8.506, 4.762], [6.969, 9.56, 3.123], [8.523, 3.872, 5.264], [13.343, 9.296, 12.087]], "Si": [[10.216, 3.997, 12.761], [0.063, 1.681, 3.848], [10.381, 10.667, 9.736], [11.162, 7.822, 3.827], [1.907, 3.499, 10.357], [12.731, 4.115, 11.735], [1.385, 12.811, 12.555], [2.832, 7.217, 0.622], [5.662, 9.157, 1.246], [8.615, 13.114, 3.68], [9.424, 13.37, 9.206]]}}, "structure_relaxed_by_dft": {"cubic_cell_side_angstrom": 14.02, "positions_angstrom": {"Ge": [[13.612, 5.587, 8.614], [2.626, 2.678, 3.265], [12.578, 12.853, 7.957], [1.094, 9.441, 13.612], [3.853, 1.722, 12.522], [12.721, 4.905, 5.244], [8.929, 10.016, 1.87], [1.604, 7.114, 6.351], [5.884, 13.47, 4.334], [6.673, 10.675, 13.053], [5.768, 13.661, 10.59], [3.93, 11.475, 6.469], [11.328, 13.614, 2.312], [5.573, 2.87, 3.568], [11.861, 12.593, 12.688], [2.156, 12.59, 8.764], [4.615, 7.983, 6.246], [11.853, 9.657, 6.356], [7.406, 4.381, 12.842], [7.953, 8.413, 8.831], [6.553, 5.283, 9.597], [3.871, 4.235, 13.102], [7.08, 5.273, 6.535]], "S": [[11.174, 0.508, 8.572], [2.371, 5.16, 0.516], [7.657, 12.619, 5.477], [0.532, 2.889, 11.866], [11.437, 5.754, 3.607], [6.653, 3.528, 10.948], [5.657, 1.452, 5.314], [9.266, 11.558, 8.227], [10.03, 12.349, 11.19], [1.217, 11.58, 0.27], [5.787, 0.704, 12.785], [6.283, 6.851, 5.189], [6.952, 13.493, 2.363], [0.643, 3.084, 2.308], [11.117, 3.124, 11.094], [12.905, 8.953, 4.327], [12.622, 11.048, 9.36], [12.17, 4.569, 13.816], [4.46, 7.584, 1.979], [1.842, 1.226, 4.788], [6.792, 8.484, 13.569], [0.876, 5.407, 5.059], [10.137, 11.656, 3.169], [3.237, 1.773, 10.319], [5.721, 5.049, 0.084], [13.555, 13.518, 11.635]], "Se": [[10.392, 8.172, 1.668], [8.789, 2.765, 13.886], [3.892, 4.446, 4.186], [10.043, 8.671, 10.34], [10.86, 0.217, 0.09], [7.852, 0.784, 9.527], [1.857, 10.72, 7.312], [11.782, 10.388, 13.573], [7.619, 4.006, 3.123], [1.229, 3.86, 8.295], [4.83, 11.145, 0.465], [12.439, 2.508, 5.14], [12.258, 12.163, 5.799], [5.548, 4.039, 7.83], [3.422, 6.721, 7.818], [2.687, 11.857, 11.02], [0.505, 0.184, 8.379], [2.977, 8.39, 12.65], [6.563, 11.205, 10.823], [13.999, 7.831, 7.888], [3.274, 5.294, 11.031], [9.094, 5.98, 12.44], [0.928, 8.156, 1.567], [13.17, 6.151, 10.849], [3.991, 12.067, 4.156], [13.611, 13.589, 2.852], [11.667, 5.058, 7.366], [2.177, 0.594, 13.802], [9.96, 0.947, 3.659], [6.052, 7.449, 10.278], [9.658, 8.611, 5.404], [4.215, 13.391, 7.84], [8.577, 5.879, 8.376], [8.667, 11.513, 0.071], [4.337, 1.692, 1.9], [5.702, 9.958, 6.97], [2.752, 8.512, 4.809], [6.988, 9.527, 3.107], [8.504, 3.856, 5.269], [13.237, 9.203, 12.203]], "Si": [[10.325, 4.087, 12.845], [0.022, 1.663, 3.778], [10.548, 10.741, 9.72], [11.15, 7.894, 3.898], [1.988, 3.52, 10.422], [12.846, 4.132, 11.831], [1.355, 12.854, 12.58], [2.813, 7.257, 0.62], [5.673, 9.159, 1.23], [8.595, 13.147, 3.668], [9.526, 13.434, 9.266]]}}, "run_times": ["melt and quench on a learned NEP in LAMMPS, and an anneal on PET-MAD-S 1.6, 6 runs (100 atoms): 1,067 to 1,987 s each on 4 vCPUs (AMD EPYC).", "r²SCAN+rVV10 relaxation in VASP, 6 runs (100 atoms): 408 to 2,350 s each on 16 vCPUs (AMD EPYC).", "r²SCAN response to a field in VASP, 4 runs (100 atoms): 2,158 to 3,522 s each on 16 vCPUs (AMD EPYC).", "r²SCAN+rVV10 force constants in VASP, 4 runs (100 atoms): 558 to 2,065 s each on 16 vCPUs (AMD EPYC, Intel Xeon).", "r²SCAN+rVV10 elastic constants in VASP, 6 runs (100 atoms): 1,011 to 1,539 s each on 16 vCPUs (AMD EPYC, Intel Xeon).", "HSE06 levels in VASP, 4 runs (100 atoms): 236 to 1,313 s each on 16 vCPUs (AMD EPYC).", "r²SCAN optical spectrum in VASP, 4 runs (100 atoms): 458 to 934 s each on 16 vCPUs (AMD EPYC)."]}